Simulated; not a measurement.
{"formula": "NiRe2O8·4H2O", "space_group": "P-1", "property": "refractive index and optical absorption", "method": {"name": "r²SCAN+U+rVV10 by independent particles, moved to HSE06's gap, without excitons, local fields, phonons or spin–orbit coupling", "program": "dft", "known_error": "We have no test on magnets, and in our tests on 54 other crystals with direct gaps over 1.2 eV, it missed the refractive index measured below the gap by 3% on average."}, "notes": ["In a magnet one shift for all transitions is crude, and those within an ion's own shell, which colour many such crystals, are missing. If p, d or f levels of Re form a band edge, spin–orbit coupling mixes them, which can brighten a weak or forbidden transition, though not one that parity forbids, and can shrink the spread between polarisations.", "The onsets share the error of HSE06's gap. In our tests on 44 magnetic insulators of 3d metals, HSE06 missed the measured gap, mostly an edge of absorption, by 0.7 eV on average, and was usually too wide.", "The remaining notes are on the crystal's structure and ground state.", "In our tests on oxides of divalent Mn or Ni, the gap in r²SCAN with a U was mostly too narrow, by up to 1.8 eV.", "r²SCAN+U+rVV10 can choose the wrong magnetic order, or give one to a crystal that really has none."], "caution": "The crystal's structure or ground state is in some doubt; see the notes after the results.", "values": {"refractive_index_at_long_wavelengths": 1.81, "electronic_permittivity": 3.28, "refractive_index_at_589_nm": 1.85, "refractive_index_at_589_nm_by_polarisation": {"at 31° from b": 1.82, "at 55° from a": 1.86, "at 39° from c": 1.87}, "birefringence_at_long_wavelengths": 0.047, "birefringence_at_589_nm": 0.052, "abbe_number": 31, "onset_of_direct_absorption_at_1_per_μm_eV": 4.9, "onset_above_band_gap_eV": 0.19, "onset_of_direct_absorption_at_10_per_μm_eV": 5.3, "direct_absorption_at_589_nm_per_μm": 0, "efficiency_of_an_ideal_solar_cell_0.5_μm_thick_by_direct_absorption_percent": 0.0}, "structure": {"cell": {"a": 6.807, "b": 6.289, "c": 6.89, "alpha": 66.06, "beta": 70.04, "gamma": 72.07}, "sites": [["Ni", "1a", 0, 0, 0], ["Re", "2i", 0.4269, 0.6727, 0.7108], ["O", "2i", 0.0188, 0.3341, 0.7822], ["O", "2i", 0.1225, 0.0837, 0.1849], ["O", "2i", 0.2984, 0.8993, 0.8197], ["O", "2i", 0.3031, 0.3191, 0.3863], ["O", "2i", 0.3263, 0.7186, 0.496], ["O", "2i", 0.386, 0.4047, 0.9112], ["H", "2i", 0.1259, 0.3303, 0.6459], ["H", "2i", 0.104, 0.5457, 0.2598], ["H", "2i", 0.1951, -0.0433, 0.2915], ["H", "2i", 0.2198, 0.1928, 0.0925]], "relaxed_in": "r²SCAN+U+rVV10 (U = 2.4 eV on Ni)", "starting_structure": "a measured one from the Crystallography Open Database"}, "ground_state": {"method": "r²SCAN+U+rVV10", "program": "dft", "energy_above_hull_meV_per_atom": 0, "magnetic_order": "ferromagnetic", "kind_of_order_is_decided_in_this_method": false}, "notes_on_the_results": {"notes": ["Every transition is moved up by 1.09 eV, which makes the least direct gap 4.84 eV, as in HSE06. The band gap in HSE06 is 4.71 eV, and without a phonon or the flip of a spin nothing is absorbed between the two.", "The transition across r²SCAN+U+rVV10's least direct gap, at Γ, is weak: its Kane energy 2|p|²/m is 0.12 eV, as a mean over polarisations. The first transition at that point whose mean Kane energy is 1 eV or more lies 1.14 eV higher.", "Some polarisation reaches 1 per μm at 4.85 eV, and at 5.01 eV all of them do, a spread of 0.15 eV. The first polarisation lies at 15° from b and the last at 46° from c, 65° apart.", "Up to 12 eV, the mean ε₂, smoothed by 0.1 eV, has peaks of 5.8 at 6.2 eV, 3.5 at 8.6 eV and 3.6 at 10.5 eV.", "The remaining notes are on the crystal's structure and ground state.", "Its volume ends 8% smaller and its cell's b ends 7% shorter than in the measured structure from which it began. The calculation leaves out thermal and zero-point expansion.", "The magnetic order is undecided, since the lowest states are too close to rank with confidence.", "The gap depends on the order: in r²SCAN+U+rVV10 and on the same k-points, another state, with opposed spins and no net moment, has a gap that is 0.10 eV wider."]}, "run_times": {"this_property": ["HSE06 single point with band energies (23 atoms, 3×3×3 k-mesh, bands at 7 k-points, spin-polarised): 30 s on 16 vCPUs (AMD EPYC).", "r²SCAN+U+rVV10 single point with independent-particle optics (23 atoms, 180 k-points, 139 bands, k·p interpolation between the k-points, spin-polarised): 91 s on 16 vCPUs (AMD EPYC).", "r²SCAN+U+rVV10 single point with independent-particle optics (23 atoms, 180 k-points, 1 k-point for the optics, 52 empty bands, spin-polarised): 1.7 min on 16 vCPUs (AMD EPYC).", "Together these used 59 vCPU-minutes."]}}